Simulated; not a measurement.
{"formula": "Ta4GeC2Sb", "space_group": "P-6m2", "property": "Bader charges", "method": {"name": "r²SCAN, with Bader's analysis of the density", "program": "our DFT code", "known_error": "In our tests on over 100 crystals, our DFT code's and VASP's mean charges of an element differed by 0.01 e in the median, and by about 0.3 e at most, in perchlorates, where our DFT code's match a calculation with all the electrons."}, "notes": ["Sites are numbered by element in the order of the structure's list, and are given only where an element's atoms differ by 0.05 e or more.", "A Bader charge is not an oxidation state: in a salt it's usually smaller, and in an alloy it also counts how the atoms share the space.", "Our own script averages the atoms' charges, and gives any maximum of the density on a bond between two like atoms of a non-metal or metalloid to those atoms.", "Electrons between the atoms, as in an electride, count as an atom's unless the density has a maximum there.", "The values leave out spin–orbit coupling."], "structure": {"cell": {"a": 3.32, "c": 12.532}, "sites": [["Ta", "2g", 0, 0, 0.3284], ["Ta", "2h", "1/3", "2/3", 0.1512], ["Ge", "1a", 0, 0, 0], ["C", "2i", "2/3", "1/3", 0.2416], ["Sb", "1d", "1/3", "2/3", 0.5]], "relaxed_in": "r²SCAN", "starting_structure": "a calculated one from the Open Quantum Materials Database"}, "values": {"mean_charges_e": {"Ta": 1.48, "Ge": -1.03, "C": -2.01, "Sb": -0.86}, "charges_of_unlike_sites_e": {"Ta1": 1.45, "Ta2": 1.51}, "mean_basin_volumes_Å3": {"Ta": 13.1, "Ge": 19.7, "C": 11.8, "Sb": 23.8}}, "ground_state": {"method": "r²SCAN", "program": "our DFT code", "energy_above_hull_meV_per_atom": 104, "magnetic_order": "none"}, "run_times": {"this_property": ["Our DFT code, r²SCAN single point with Bader charges (8 atoms, 900 k-points): 40 s on 4 vCPUs (Intel Xeon)."]}}